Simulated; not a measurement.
{"formula": "Rb4ScPa3Te8", "space_group": "R-3m", "property": "orbital make-up of the electronic states", "method": {"name": "r²SCAN+rVV10, with Löwdin's projections of the states", "program": "our DFT code", "known_error": "In our tests on 61 crystals, our DFT code and VASP agreed within 0.05 eV on a centre and 1 point on a share nine times in ten, but another choice of orbitals often changes a share by 10 to 60% of itself, and typically moves a centre by 0.1 eV, or by 0.3 for an early metal's d and 0.7 for a metal's p."}, "notes": ["Our DFT code projects the states on free atoms' orbitals, made orthogonal by Löwdin's method, and our own script averages over energy, so counts and shares are approximate.", "A shell's centre is the mean energy of the middle 80% of its filled states, over all its element's atoms, and its marks are the means around their 10% and 90% points. Its count includes its share of the bonds, so a formally empty shell has one too.", "Energies are from the valence-band top, and states are counted down to −12 eV, or −17 for Rb 4p, Sc 3d, Pa 6d, Te 5s and Te 5p. A shell may have gaps between its marks, so its centre is a mean and needn't be a level. Weight in a distant band can pull a mark far out, and the centre too.", "In reality the 5f states of Pa are much changed by spin–orbit coupling and by correlation, which are left out, so their figures are only a rough guide.", "The shares of the highest filled and the lowest empty state are means over any states that are degenerate with them. Those within 0.3 eV can differ, since a flatter band nearby can outweigh that state.", "The rest of the states lies in shells that aren't named, such as most elements' outer s, or in no orbital, as between the atoms. Most metals' empty p shells aren't projected on, so their neighbours' counts and shares take in part of that weight.", "The d shells of Sc and Pa are wide enough to take in part of the neighbours' states, so their weight in the filled states can be too high.", "These states are calculated without spin–orbit coupling, which would split Rb 4p and Te 5p.", "The remaining notes are on the crystal's structure and ground state.", "Few compounds of Pa have been made, so a missing competing phase is likelier than usual.", "A partly filled 5f shell has several states in r²SCAN, and a calculation can end in one that is up to 0.1 eV per atom above the lowest, with another gap and another ranking of the magnetic orders.", "The ground state's band edges weren't searched for again with spin–orbit coupling, so its gap with that may be too wide. The ground state's two gaps alone don't show whether spin–orbit coupling has inverted the bands.", "r²SCAN+rVV10 can choose the wrong magnetic order, or give one to a crystal that really has none."], "caution": "The crystal's structure or ground state is in some doubt; see the notes after the results.", "values": {"filled_shells": {"Rb 4p": {"electrons_per_atom": 6.0, "centre_eV": -12.72, "lower_mark_eV": -13.0, "upper_mark_eV": -12.2}, "Sc 3d": {"electrons_per_atom": 1.7, "centre_eV": -3.02, "lower_mark_eV": null, "upper_mark_eV": -0.7}, "Pa 6d": {"electrons_per_atom": 2.6, "centre_eV": null, "lower_mark_eV": null, "upper_mark_eV": -0.4}, "Pa 5f": {"electrons_per_atom": 1.9, "centre_eV": -0.75, "lower_mark_eV": -3.0, "upper_mark_eV": -0.2}, "Te 5s": {"electrons_per_atom": 1.7, "centre_eV": -11.54, "lower_mark_eV": -12.4, "upper_mark_eV": -10.9}, "Te 5p": {"electrons_per_atom": 4.6, "centre_eV": -3.22, "lower_mark_eV": -4.4, "upper_mark_eV": -2.3}}, "shares_within_0.3_eV_of_the_valence_band_top_percent": {"Pa 5f": 64, "Pa 6d": 23, "Sc 3d": 4, "Te 5p": 4, "the rest": 4}, "shares_within_0.3_eV_of_the_conduction_band_bottom_percent": {"Sc 3d": 36, "Pa 5f": 32, "Pa 6d": 20, "Te 5p": 5, "the rest": 7}, "shares_of_the_highest_filled_state_percent": {"Pa 6d": 62, "Pa 5f": 18, "Te 5p": 9, "Te 5s": 1, "Sc 3d": 1, "the rest": 10}, "shares_of_the_lowest_empty_state_percent": {"Sc 3d": 37, "Pa 5f": 26, "Pa 6d": 23, "Te 5p": 4, "the rest": 9}}, "structure": {"cell": {"a": 8.828, "c": 25.803}, "sites": [["Rb", "3a", 0, 0, 0], ["Rb", "9e", 0.5, 0, 0], ["Sc", "3b", 0, 0, 0.5], ["Pa", "9d", 0.5, 0, 0.5], ["Te", "6c", 0, 0, 0.2376], ["Te", "18h", 0.1596, 0.8404, 0.5676]], "relaxed_in": "r²SCAN+rVV10", "starting_structure": "a calculated one from the Alexandria database"}, "ground_state": {"method": "r²SCAN+rVV10", "program": "our DFT code", "energy_above_hull_meV_per_atom": 11, "magnetic_order": "antiferromagnetic"}, "notes_on_the_results": {"notes": ["Part of Pa 6d lies far down, among the s bands, which pull its lower mark down to −10.4 eV, and can pull its centre too, which comes out at −3.74 eV, so neither is given as a value.", "Part of Sc 3d lies far down, among the s bands, which pull its lower mark down to −6.8 eV, so that isn't given as a value.", "The highest energy at which Rb 4p holds most of the states is −12.48 eV, and the next band begins 0.05 eV above that.", "The remaining notes are on the crystal's structure and ground state.", "The ground state's moments on protactinium are the spins alone, without the orbital moments that spin–orbit coupling brings. The real moments on protactinium, and their order, may be quite different, or they may vanish.", "In r²SCAN+rVV10, a gap as narrow as this crystal's is often half the real one, or less."]}, "run_times": {"this_property": ["Our DFT code, r²SCAN+rVV10 single point with density of states (32 atoms, 4×4×4 k-mesh, 8×8×8 k-mesh for the density of states, spin-polarised): 8.9 min on 16 vCPUs (Intel Xeon)."]}}